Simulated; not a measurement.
{"formula": "Ti3ZnAl2", "space_group": "Cmmm", "property": "magnetic ground state among collinear orders", "method": {"name": "r²SCAN", "program": "our DFT code", "known_error": "On metals with no moment on V to Ni or in an f shell in our tests, it told rightly whether a magnet has a net moment or is an antiferromagnet in 4 of 7, gave moments to 7 of 18 that have no magnetic order, and made weak magnets' moments several times too large. Its competing phases and elements may have used any of our builds. Put on one zero, their energies agreed within 0.13 meV per atom in nine of ten, but about one magnetic run in fifty ended in another state."}, "notes": ["The moments are spins alone, and a site's is that within a sphere whose radius is about 0.4 of its atom's shortest bond.", "A label such as Ti1 counts that element's sites, in the structure's order.", "r²SCAN can give a metal moments that are too large, or that the real one lacks, and can choose the wrong order."], "caution": "Some of these results are doubtful; see the notes after them.", "structure": {"cell": {"a": 3.931, "b": 11.793, "c": 4.136}, "sites": [["Ti", "2a", 0, 0, 0], ["Ti", "4i", 0, 0.3337, 0], ["Zn", "2c", 0.5, 0, 0.5], ["Al", "4j", 0, 0.1645, 0.5]], "relaxed_in": "r²SCAN", "starting_structure": "a calculated one from the Alexandria database"}, "values": {"magnetic_order": "antiferromagnetic", "kind_of_order_is_decided_in_this_method": true, "net_moment_μB_per_formula_unit": 0.0, "site_moments_μB": {"Ti1": [0.86, -0.86], "Ti2": [0.83, -0.83]}, "list_of_orders": [{"order": "the ground state's order (spins opposed in none of the Ti1–Ti2 pairs at 2.78 Å, none of the Ti2–Ti2 pairs at 2.79 Å and all of the Ti1–Ti1 pairs at 4.12 Å)", "energy_meV_per_magnetic_atom": -16.1}, {"order": "spins opposed in none of the Ti1–Ti2 pairs at 2.78 Å, all of the Ti2–Ti2 pairs at 2.79 Å and all of the Ti1–Ti1 pairs at 4.12 Å", "energy_meV_per_magnetic_atom": -10.2}, {"order": "parallel spins", "energy_meV_per_magnetic_atom": 0}, {"order": "spins opposed in all of the Ti1–Ti2 pairs at 2.78 Å, none of the Ti2–Ti2 pairs at 2.79 Å and all of the Ti1–Ti1 pairs at 4.12 Å (0.5 μB on Ti)", "energy_meV_per_magnetic_atom": 14.3}]}, "ground_state": {"method": "r²SCAN", "program": "our DFT code", "energy_above_hull_meV_per_atom": 0}, "repeats": [{"of": "relaxation and ground state", "report": ["VASP relaxed Ti₃ZnAl₂ again in r²SCAN, from our DFT code's structure but with its own starting spins, with VASP's own PAW files and energies of the elements. Our DFT code's values are in brackets.", "It has space group Cmmm, with a = 3.933 Å (3.931 Å), b = 11.797 Å (11.793 Å), c = 4.137 Å (4.136 Å).", "Formation energy: −0.392 eV per atom (−0.390).", "Volume: 15.99 Å³ per atom (15.98).", "Gap: 0.00 eV (0.00).", "Net moment: 0.00 μB per formula unit (0.00).", "Largest site moment: 0.87 μB (0.86).", "Magnetism: antiferromagnetic, with no net moment. Spins are parallel out to 3.94 Å, and opposed in all of the Ti1–Ti1 pairs at 4.14 Å and in all of the Ti2–Ti2 pairs at 4.14 Å. The spins form alternating (001) layers, 4.1 Å apart. The moments within atomic spheres, whose radii are about 0.4 of each atom's shortest bond and so grow with it, are Ti1 ±0.87, Ti2 ±0.84 μB.", "This is the lowest state found from 14 collinear starts. On the structure relaxed from parallel spins, rougher runs with fewer k-points give the states these energies in meV per Ti, by the share of pairs that are opposed: this order (none of Ti1–Ti2 at 2.78 Å, none of Ti2–Ti2 at 2.79 Å and all of Ti1–Ti1 at 4.13 Å), −16.5; none of Ti1–Ti2 at 2.78 Å, all of Ti2–Ti2 at 2.79 Å and all of Ti1–Ti1 at 4.13 Å, −11.9; parallel, 0; all of Ti1–Ti2 at 2.78 Å, none of Ti2–Ti2 at 2.79 Å and all of Ti1–Ti1 at 4.13 Å (0.5 μB on Ti), +14.1. With each relaxed and with the full k-points, this state lies 17.6 meV per Ti below parallel spins. The list leaves out further states, from +2.6 up."], "run_times": {"this_calculation": ["VASP, r²SCAN single point, 13 runs (light settings): from 86 s (6 atoms, 75 k-points, spin-polarised) to 2.0 h (12 atoms, 189 k-points, spin-polarised) on 4 vCPUs, summing to 3.5 h.", "VASP, r²SCAN single point, 11 runs (spin-polarised): from 3.7 min (6 atoms, 640 k-points) to 17 min (12 atoms, 200 k-points, light settings) on 16 vCPUs, summing to 1.7 h.", "The learned potential PET-OMat, finite-difference Hessian to precondition DFT's relaxation, 5 runs: from 10 s (6 atoms) to 12 s (12 atoms) on 4 vCPUs, summing to 52 s.", "VASP, r²SCAN relaxation, 5 runs (spin-polarised): from 16 min (12 atoms, 100 k-points, 3 steps) to 25 min (12 atoms, 320 k-points, 3 steps) on 16 vCPUs, summing to 95 min.", "VASP, r²SCAN single point with band energies (12 atoms, 320 k-points, bands at 140 k-points, spin-polarised): 19 min on 16 vCPUs (Intel Xeon).", "Together these used 72 vCPU-hours."]}}], "notes_on_the_results": {"notes": ["By their coarse meshes of k-points, the list's energies can be several meV off.", "Spins are parallel out to 3.94 Å, and opposed in all of the Ti1–Ti1 pairs at 4.14 Å and in all of the Ti2–Ti2 pairs at 4.14 Å. The spins form alternating (001) layers, 4.1 Å apart.", "This is the lowest state found from 14 collinear starts. The list's distances and energies, per Ti, are from rougher runs with fewer k-points, on the structure relaxed from parallel spins. With the two compared states relaxed and with the full k-points, this state lies 17.1 meV per Ti below parallel spins. The list leaves out further states, from +2.3 up."]}}